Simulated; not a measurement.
{"material": "amorphous SiO₂/largely crystalline HfO₂ with an oxide layer of 75% Sc and 25% P", "family": "dipole layers between amorphous silica and largely crystalline hafnia", "design": {"dopant": "P", "codopant": "Sc", "share": 75}, "added_cations_1e14_per_cm2": {"P": 1.81, "Sc": 5.44}, "method": "Learned potentials made this structure. NEP89 quenched the two films, and PET-MAD relaxed them, and then, with every mass set to 25 u, melted the middle of the stack at 5000 K, held it at 3200 K for 4.5 ps, cooled it to 1400 K in 9 ps and then to 100 K, and relaxed it. r²SCAN at 500 eV (PAW, Γ point, dipole correction) then relaxed it for up to 12 steps, towards 0.12 eV/Å. Atoms tagged 0 stayed where the potentials put them, and those tagged 2 moved as one body. The undoped stacks' and crystalline oxides' values were calculated beforehand in the DFT code, with the same PAW files. A threshold shift is the vacuum step of a blank, which is the same stack with a layer of HfO₂, less this stack's. In trials with P alone, no chain of bonds joined the silica to the hafnia in 3 of 16 cells. The shift of such a cell is that of two separate faces with the oxide between them, and not of a bonded gate stack.", "check_against_measurements": "This method missed its check: for six elements, differences between mean shifts were 0.32 V off, where 0.25 was allowed and predicting no change gives 0.44. That supports a large change's direction, and not its size. The other quantities are unchecked. No measured shift was compared for P. Measured with Sc alone, in other stacks: −0.05 V for a whole film of its oxide, with fixed charge taken out (Adachi et al., ECS Transactions 11(4), 157, 2007).", "limits": "There is no silicon channel, gate metal or fixed charge, and the layer was put at the interface by hand. The potentials have no explicit long-range electrostatics. PET-MAD's energies favour large dipoles more than r²SCAN's do, so it probably exaggerates differences between layers. The slab's free faces can set its gap. The melt's height is fixed by an assumed volume for each oxide, which the added thickness mostly repeats.", "note": "This is one small glass. Its step scatters from glass to glass by 0.6 to 1.2 V, depending on the layer, so only the mean of many is a prediction. A state's shares are as the DFT code divides it among the atoms, and another division would give other shares.", "zero_of_the_shifts": "The blank only adds HfO₂ to HfO₂, which should shift nothing, yet its vacuum step lies 0.26 ± 0.05 V from that of the stack with no layer, for an unknown cause. So the zero of these shifts is unsure by about that much, and those from the blank were mostly more negative than the measured ones. This layer's mean shift is negative from the blank and positive from the stack with no layer, so the calculation doesn't show which way it moves a threshold.", "threshold_shift_of_all_cells_V": {"mean": -0.219, "standard_error": 0.077, "cells": 128, "mean_from_the_stack_with_no_layer": 0.046}, "r2SCAN": {"vacuum_step_hafnia_less_silica_eV": -1.145, "slab_gap_eV": 4.32, "highest_filled_state_shares": {"O": 0.93, "Si": 0.0, "Hf": 0.02, "Sc": 0.05, "P": 0.0}, "lowest_empty_state_shares": {"O": 0.39, "Si": 0.0, "Hf": 0.6, "Sc": 0.01, "P": 0.0}, "threshold_shift_V": 0.349, "largest_force_left_eV_per_angstrom": 0.048, "dopants": {"P": {"effective_coordination_number": 3.94, "oxygen_bond_angstrom": 1.545, "share_of_its_oxygens_on_Si": 0.0, "share_of_its_oxygens_on_Hf": 0.5}, "Sc": {"effective_coordination_number": 4.57, "oxygen_bond_angstrom": 2.067, "share_of_its_oxygens_on_Si": 0.04, "share_of_its_oxygens_on_Hf": 0.81}}, "Si_O_Si_bridges": 47, "oxygens_on_one_Si": 2, "O_O_bonds": 0}, "structure_from_the_learned_potentials": {"cell_angstrom": [10.5, 10.5, 29.0], "elements": "O Si O O Si O O O Si O O O Si Si O O Si O O Si Si Si O O O O O O O Si Si O O Si O Si Si O Si O O O O O O O Si O O Si O Si O Si O Si O O O Si O O O Si O O Si Si O O O O O O Hf O O Hf O Hf O Hf O O Hf O O O O O O Hf O O Hf Hf O O Hf O Hf O O O O O O Hf Hf Hf O Hf O Hf Hf O Hf O O O O Hf O O O Hf Hf O O Hf O O O Hf O O Hf O O O Hf O O O Sc O O Sc Sc O O O O O O P Sc O Sc Sc O O O O O P", "tags": "1110100111100111100000000110110111001101000010001111101001101001000010112221222212112121221121211111221121111122211211221122122112221211122212211111111111111111111111", "positions_angstrom": [[0.337, 8.572, 12.447], [9.682, 9.612, 11.988], [5.996, 6.208, 9.052], [5.727, 4.44, 7.288], [2.906, 8.092, 10.959], [9.86, 3.636, 5.888], [4.069, 10.345, 7.627], [7.607, 7.847, 10.538], [0.671, 1.706, 11.824], [6.793, 3.827, 9.628], [6.17, 7.68, 13.006], [3.89, 1.062, 5.284], [5.192, 7.603, 6.072], [6.06, 0.927, 10.916], [0.848, 5.009, 10.053], [3.239, 5.702, 9.05], [1.674, 6.14, 9.211], [2.062, 2.992, 5.637], [9.553, 6.292, 6.046], [6.739, 4.906, 8.446], [4.602, 10.347, 6.082], [10.162, 10.208, 6.514], [0.714, 2.523, 7.824], [4.682, 3.587, 5.2], [3.867, 2.398, 7.543], [8.314, 9.182, 12.715], [2.181, 1.387, 12.301], [0.279, 1.008, 5.717], [8.906, 2.287, 9.143], [8.485, 8.639, 9.394], [3.622, 2.554, 5.923], [1.7, 7.616, 9.944], [4.728, 1.266, 11.801], [7.0, 8.546, 11.938], [6.201, 0.14, 6.249], [4.479, 6.776, 8.916], [1.02, 7.169, 12.857], [0.588, 1.471, 10.238], [4.22, 1.172, 8.569], [3.127, 1.15, 9.759], [7.399, 4.626, 5.312], [4.439, 8.884, 5.374], [8.222, 4.952, 7.759], [5.248, 6.187, 5.278], [5.659, 1.16, 9.336], [1.017, 6.368, 7.754], [5.783, 4.693, 5.695], [9.318, 7.638, 8.382], [0.136, 5.888, 12.36], [10.475, 4.606, 11.378], [3.004, 9.628, 11.391], [3.282, 0.719, 11.323], [10.124, 0.629, 12.473], [8.778, 4.847, 6.212], [6.312, 9.888, 11.287], [7.301, 9.563, 6.752], [8.658, 9.953, 5.973], [0.468, 3.269, 12.165], [4.505, 8.988, 15.171], [10.303, 7.266, 7.138], [7.336, 1.903, 11.234], [10.142, 0.188, 8.068], [4.367, 7.405, 7.443], [8.031, 3.041, 10.279], [7.586, 9.566, 8.354], [0.325, 8.695, 6.484], [10.347, 1.604, 8.836], [0.586, 2.57, 6.209], [8.944, 4.188, 11.003], [6.732, 8.081, 6.349], [9.465, 9.55, 10.365], [4.293, 7.774, 10.181], [8.788, 9.488, 21.786], [5.289, 6.765, 21.985], [1.79, 8.239, 23.37], [7.205, 0.2, 20.137], [3.531, 1.843, 23.794], [0.036, 0.403, 22.264], [5.282, 4.236, 21.788], [0.036, 5.652, 22.271], [6.842, 1.502, 16.123], [5.291, 8.238, 23.375], [3.422, 5.358, 20.037], [5.413, 2.752, 17.63], [7.037, 0.401, 22.272], [7.348, 8.325, 19.274], [7.035, 1.841, 23.8], [6.92, 6.635, 16.334], [0.039, 9.534, 23.738], [1.787, 6.764, 21.983], [3.558, 2.758, 19.806], [8.712, 4.189, 19.614], [1.786, 1.515, 21.978], [10.328, 8.109, 20.233], [8.783, 2.988, 23.375], [1.939, 3.994, 19.539], [0.014, 0.287, 20.123], [2.014, 3.794, 14.941], [6.714, 6.638, 18.361], [1.08, 7.06, 14.476], [1.783, 2.987, 23.372], [7.042, 9.534, 23.748], [3.917, 6.349, 15.928], [5.186, 5.341, 18.166], [3.538, 7.095, 23.794], [3.581, 10.23, 20.087], [7.017, 2.92, 19.916], [3.539, 6.53, 17.857], [0.203, 6.811, 18.688], [0.506, 8.683, 15.981], [0.035, 1.84, 23.796], [3.537, 5.652, 22.269], [8.788, 6.765, 21.984], [1.611, 9.324, 19.724], [7.066, 1.615, 18.443], [8.786, 1.518, 21.982], [0.288, 1.464, 18.208], [0.038, 2.988, 19.468], [3.541, 9.537, 23.746], [0.04, 7.092, 23.799], [0.057, 6.875, 16.677], [8.97, 9.497, 19.608], [5.294, 9.486, 21.789], [5.287, 1.514, 21.986], [0.084, 5.358, 20.113], [8.79, 8.238, 23.372], [7.036, 5.65, 22.273], [8.794, 0.539, 17.977], [2.102, 7.521, 19.087], [3.536, 0.401, 22.268], [7.026, 4.283, 23.749], [1.793, 9.486, 21.785], [0.184, 1.458, 16.179], [5.283, 2.989, 23.374], [1.718, 5.297, 17.809], [8.356, 3.244, 17.781], [5.51, 9.423, 19.694], [8.777, 4.238, 21.791], [7.041, 7.091, 23.8], [1.783, 4.236, 21.789], [1.061, 5.31, 15.655], [0.029, 4.283, 23.745], [3.532, 4.286, 23.746], [10.456, 8.976, 18.01], [5.194, 4.058, 19.732], [4.953, 7.866, 18.558], [4.483, 2.461, 15.316], [2.336, 2.103, 15.688], [8.184, 4.821, 16.388], [6.538, 3.908, 15.597], [2.637, 8.507, 16.832], [9.803, 4.582, 15.416], [7.01, 5.479, 20.111], [3.535, 0.404, 16.475], [5.464, 0.32, 18.344], [3.25, 9.54, 15.83], [8.862, 0.772, 15.835], [2.555, 7.196, 12.287], [5.448, 7.204, 14.935], [3.611, 1.243, 18.458], [9.384, 9.527, 15.367], [2.06, 2.63, 17.707], [1.835, 0.253, 18.373], [2.006, 9.815, 14.926], [8.72, 5.806, 18.26], [5.757, 2.683, 16.069]]}, "structure_after_r2SCAN": {"cell_angstrom": [10.5, 10.5, 29.0], "elements": "O Si O O Si O O O Si O O O Si Si O O Si O O Si Si Si O O O O O O O Si Si O O Si O Si Si O Si O O O O O O O Si O O Si O Si O Si O Si O O O Si O O O Si O O Si Si O O O O O O Hf O O Hf O Hf O Hf O O Hf O O O O O O Hf O O Hf Hf O O Hf O Hf O O O O O O Hf Hf Hf O Hf O Hf Hf O Hf O O O O Hf O O O Hf Hf O O Hf O O O Hf O O Hf O O O Hf O O O Sc O O Sc Sc O O O O O O P Sc O Sc Sc O O O O O P", "tags": "1110100111100111100000000110110111001101000010001111101001101001000010112221222212112121221121211111221121111122211211221122122112221211122212211111111111111111111111", "positions_angstrom": [[0.409, 8.625, 12.298], [9.715, 9.656, 11.951], [5.991, 6.198, 9.061], [5.727, 4.44, 7.288], [2.918, 8.159, 10.828], [9.86, 3.636, 5.888], [4.069, 10.345, 7.627], [7.675, 7.838, 10.497], [0.696, 1.759, 11.81], [6.795, 3.824, 9.623], [6.255, 7.62, 12.86], [3.89, 1.062, 5.284], [5.192, 7.603, 6.072], [6.083, 0.931, 10.9], [0.849, 5.083, 10.066], [3.241, 5.719, 9.087], [1.682, 6.189, 9.202], [2.062, 2.992, 5.637], [9.553, 6.292, 6.046], [6.739, 4.906, 8.446], [4.602, 10.347, 6.082], [10.162, 10.208, 6.514], [0.714, 2.523, 7.824], [4.682, 3.587, 5.2], [3.867, 2.398, 7.543], [8.36, 9.193, 12.68], [2.213, 1.454, 12.293], [0.279, 1.008, 5.717], [8.912, 2.288, 9.149], [8.517, 8.668, 9.371], [3.622, 2.554, 5.923], [1.72, 7.731, 9.786], [4.752, 1.241, 11.8], [7.074, 8.556, 11.863], [6.201, 0.14, 6.249], [4.479, 6.776, 8.916], [1.091, 7.217, 12.704], [0.608, 1.486, 10.234], [4.22, 1.172, 8.569], [3.133, 1.179, 9.758], [7.399, 4.626, 5.312], [4.439, 8.884, 5.374], [8.222, 4.952, 7.759], [5.248, 6.187, 5.278], [5.662, 1.171, 9.328], [1.017, 6.368, 7.754], [5.783, 4.693, 5.695], [9.318, 7.638, 8.382], [0.107, 5.962, 12.342], [10.472, 4.663, 11.377], [2.982, 9.662, 11.361], [3.296, 0.742, 11.314], [10.141, 0.684, 12.473], [8.778, 4.847, 6.212], [6.369, 9.892, 11.233], [7.301, 9.563, 6.752], [8.658, 9.953, 5.973], [0.478, 3.317, 12.15], [5.018, 9.12, 15.009], [10.303, 7.266, 7.138], [7.347, 1.916, 11.236], [10.142, 0.188, 8.068], [4.367, 7.405, 7.443], [8.038, 3.055, 10.279], [7.586, 9.566, 8.354], [0.325, 8.695, 6.484], [10.347, 1.604, 8.836], [0.586, 2.57, 6.209], [8.952, 4.208, 10.993], [6.732, 8.081, 6.349], [9.458, 9.628, 10.334], [4.328, 7.869, 10.096], [9.286, 9.881, 21.414], [5.787, 7.158, 21.613], [2.288, 8.633, 22.999], [7.705, 0.61, 19.748], [4.029, 2.237, 23.423], [0.534, 0.796, 21.893], [5.78, 4.629, 21.417], [0.534, 6.045, 21.9], [7.393, 1.893, 15.69], [5.789, 8.632, 23.004], [3.934, 5.735, 19.697], [5.94, 3.12, 17.2], [7.535, 0.794, 21.9], [7.862, 8.75, 18.843], [7.533, 2.234, 23.428], [7.342, 6.95, 16.013], [0.537, 9.928, 23.366], [2.285, 7.158, 21.611], [4.058, 3.13, 19.356], [9.212, 4.552, 19.248], [2.284, 1.909, 21.607], [10.806, 8.53, 19.908], [9.281, 3.381, 23.004], [2.422, 4.321, 19.243], [0.518, 0.705, 19.735], [2.543, 4.158, 14.453], [7.225, 7.017, 18.026], [1.41, 7.261, 14.27], [2.281, 3.38, 23.0], [7.54, 9.928, 23.376], [4.015, 6.513, 15.746], [5.686, 5.717, 17.838], [4.036, 7.488, 23.423], [4.086, 10.642, 19.688], [7.51, 3.287, 19.522], [3.993, 6.884, 17.736], [0.686, 7.185, 18.442], [1.012, 8.96, 15.682], [0.533, 2.234, 23.424], [4.035, 6.045, 21.898], [9.286, 7.159, 21.612], [2.108, 9.755, 19.337], [7.58, 1.989, 18.026], [9.284, 1.911, 21.611], [0.798, 1.87, 17.722], [0.556, 3.362, 19.05], [4.039, 9.931, 23.375], [0.538, 7.486, 23.427], [0.654, 7.194, 16.468], [9.474, 9.914, 19.232], [5.792, 9.879, 21.418], [5.785, 1.907, 21.614], [0.534, 5.708, 19.805], [9.288, 8.632, 23.001], [7.534, 6.044, 21.901], [9.306, 0.918, 17.545], [2.577, 7.886, 18.886], [4.034, 0.795, 21.897], [7.524, 4.677, 23.378], [2.291, 9.88, 21.414], [0.698, 1.71, 15.683], [5.781, 3.382, 23.003], [2.218, 5.623, 17.646], [8.874, 3.609, 17.423], [6.016, 9.837, 19.312], [9.275, 4.631, 21.42], [7.538, 7.484, 23.429], [2.281, 4.629, 21.417], [1.81, 5.609, 15.512], [0.526, 4.676, 23.374], [4.03, 4.68, 23.375], [10.985, 9.377, 17.69], [5.717, 4.418, 19.368], [5.452, 8.223, 18.282], [5.032, 2.827, 14.886], [2.851, 2.463, 15.171], [8.783, 5.17, 16.042], [7.067, 4.309, 15.198], [3.13, 8.913, 16.67], [10.508, 4.849, 15.353], [7.509, 5.855, 19.756], [4.012, 0.725, 15.99], [5.968, 0.687, 17.916], [3.753, 9.783, 15.53], [9.367, 1.023, 15.379], [2.578, 7.132, 12.039], [5.73, 7.23, 14.765], [4.12, 1.631, 17.972], [9.858, 9.738, 15.062], [2.546, 3.012, 17.174], [2.336, 0.692, 17.98], [2.558, 9.884, 14.542], [9.213, 6.17, 17.916], [6.304, 3.063, 15.641]]}, "run_times": ["melt and quench of 2 cells with the learned potential PET-MAD, 64 runs (166 atoms): 2,189 to 5,757 s each on 4 vCPUs (AMD EPYC, Intel Xeon).", "r²SCAN relaxation, 128 runs (166 atoms): 149 to 872 s each on 16 vCPUs (AMD EPYC, Intel Xeon).", "HSE06 single point, 4 runs (166 atoms): 520 to 951 s each on 16 vCPUs (AMD EPYC, Intel Xeon)."]}